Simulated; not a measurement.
{"formula": "Dy3Cu3Sb4", "space_group": "I-43d", "property": "orbital make-up of the electronic states", "method": {"name": "r²SCAN, with Löwdin's projections of the states", "program": "our DFT code", "known_error": "In our tests on 61 crystals, our DFT code and VASP agreed within 0.05 eV on a centre and 1 point on a share nine times in ten, but another choice of orbitals often changes a share by 10 to 60% of itself, and typically moves a centre by 0.1 eV, or by 0.3 for an early metal's d and 0.7 for a metal's p."}, "notes": ["Our DFT code projects the states on free atoms' orbitals, made orthogonal by Löwdin's method, and our own script averages over energy, so counts and shares are approximate.", "A shell's centre is the mean energy of the middle 80% of its filled states, over all its element's atoms, and its marks are the means around their 10% and 90% points. Its count includes its share of the bonds, so a formally empty shell has one too.", "Energies are from the valence-band top, and states are counted down to −12 eV, or −17 for Dy 5d, Sb 5s and Sb 5p. A shell may have gaps between its marks, so its centre is a mean and needn't be a level. Weight in a distant band can pull a mark far out, and the centre too.", "The shares of the highest filled and the lowest empty state are means over any states that are degenerate with them. Those within 0.3 eV can differ, since a flatter band nearby can outweigh that state.", "The rest of the states lies in shells that aren't named, such as most elements' outer s, or in no orbital, as between the atoms. Most metals' empty p shells aren't projected on, so their neighbours' counts and shares take in part of that weight.", "The d shell of Dy is wide enough to take in part of the neighbours' states, so its weight in the filled states can be too high.", "These states are calculated without spin–orbit coupling, which would split Sb 5p.", "The remaining notes are on the crystal's structure and ground state.", "Dy is calculated as trivalent, with its 4f electrons held in the core, so their moment and levels are left out. Its PAW file is pslibrary's, regenerated with an added f projector that was set by agreement with VASP.", "With spin–orbit coupling a gap in r²SCAN is usually too narrow, so it needn't be nearer the real one than the gap without.", "The ground state's values with spin–orbit coupling are our DFT code's without it, plus the changes that VASP finds in r²SCAN, since our DFT code can't add it with our PAW files that hold 4f electrons in the core."], "caution": "The crystal's structure or ground state is in some doubt; see the notes after the results.", "values": {"filled_shells": {"Dy 5d": {"electrons_per_atom": 2.2, "centre_eV": -2.83, "lower_mark_eV": null, "upper_mark_eV": -0.7}, "Cu 3d": {"electrons_per_atom": 9.7, "centre_eV": -3.59, "lower_mark_eV": -4.3, "upper_mark_eV": -2.6}, "Sb 5s": {"electrons_per_atom": 1.6, "centre_eV": -9.57, "lower_mark_eV": -10.8, "upper_mark_eV": -4.9}, "Sb 5p": {"electrons_per_atom": 3.8, "centre_eV": -2.9, "lower_mark_eV": -5.4, "upper_mark_eV": -0.7}}, "shares_within_0.3_eV_of_the_valence_band_top_percent": {"Sb 5p": 61, "Dy 5d": 25, "Cu 3d": 6, "Sb 5s": 1, "the rest": 7}, "shares_within_0.3_eV_of_the_conduction_band_bottom_percent": {"Dy 5d": 61, "Sb 5p": 17, "Cu 3d": 8, "Sb 5s": 1, "the rest": 14}, "shares_of_the_highest_filled_state_percent": {"Sb 5p": 61, "Dy 5d": 28, "Cu 3d": 5, "Sb 5s": 1, "the rest": 6}, "shares_of_the_lowest_empty_state_percent": {"Dy 5d": 63, "Sb 5p": 14, "Cu 3d": 9, "the rest": 14}}, "structure": {"cell": {"a": 9.536}, "sites": [["Dy", "12a", 0.375, 0, 0.25], ["Cu", "12b", 0.875, 0, 0.25], ["Sb", "16c", 0.0787, 0.0787, 0.0787]], "relaxed_in": "r²SCAN", "starting_structure": "a calculated one from the Materials Project"}, "ground_state": {"method": "r²SCAN", "program": "our DFT code", "energy_above_hull_meV_per_atom": 0, "magnetic_order_without_4f_moments": "none"}, "notes_on_the_results": {"notes": ["Part of Dy 5d lies far down, among the s bands, which pull its lower mark down to −8.0 eV, so that isn't given as a value.", "The remaining notes are on the crystal's structure and ground state.", "The ground state's band edges weren't searched for again with spin–orbit coupling, so its gap with that may be too wide.", "Without spin–orbit coupling, a narrow gap in r²SCAN of a compound of Sb, Te, Hg or Tl can be too wide as well as too narrow."]}, "run_times": {"this_property": ["Our DFT code, r²SCAN single point with density of states (20 atoms, 5×5×5 k-mesh, 9×9×9 k-mesh for the density of states): 70 s on 16 vCPUs (AMD EPYC)."]}}